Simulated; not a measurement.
{"formula": "SrLa2In6", "space_group": "P6/mmm", "property": "Bader charges", "method": {"name": "r²SCAN, with Bader's analysis of the density", "program": "our DFT code", "known_error": "In our tests on over 100 crystals, our DFT code's and VASP's mean charges of an element differed by 0.01 e in the median, and by about 0.3 e at most, in perchlorates, where our DFT code's match a calculation with all the electrons."}, "notes": ["A Bader charge is not an oxidation state: in a salt it's usually smaller, and in an alloy it also counts how the atoms share the space.", "Our own script averages the atoms' charges, and gives any maximum of the density on a bond between two like atoms of a non-metal or metalloid to those atoms.", "Electrons between the atoms, as in an electride, count as an atom's unless the density has a maximum there."], "structure": {"cell": {"a": 8.642, "c": 4.013}, "sites": [["Sr", "1a", 0, 0, 0], ["La", "2c", "1/3", "2/3", 0], ["In", "6k", 0.335, 0, 0.5]], "relaxed_in": "r²SCAN", "starting_structure": "a calculated one from the Alexandria database"}, "values": {"mean_charges_e": {"Sr": 1.31, "La": 1.27, "In": -0.64}, "mean_basin_volumes_Å3": {"Sr": 20.6, "La": 26.0, "In": 31.1}}, "ground_state": {"method": "r²SCAN", "program": "our DFT code", "energy_above_hull_meV_per_atom": 48, "magnetic_order": "none"}, "run_times": {"this_property": ["Our DFT code, r²SCAN single point with Bader charges (9 atoms, 432 k-points): 29 s on 4 vCPUs (AMD EPYC)."]}}